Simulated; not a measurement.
{"formula": "Pd12CuZn3", "space_group": "P4/mmm", "property": "Bader charges", "method": {"name": "r²SCAN, with Bader's analysis of the density", "program": "our DFT code", "known_error": "In our tests on over 100 crystals, our DFT code's and VASP's mean charges of an element differed by 0.01 e in the median, and by about 0.3 e at most, in perchlorates, where our DFT code's match a calculation with all the electrons."}, "notes": ["Sites are numbered by element in the order of the structure's list, and are given only where an element's atoms differ by 0.05 e or more.", "A Bader charge is not an oxidation state: in a salt it's usually smaller, and in an alloy it also counts how the atoms share the space.", "Our own script averages the atoms' charges, and gives any maximum of the density on a bond between two like atoms of a non-metal or metalloid to those atoms.", "Electrons between the atoms, as in an electride, count as an atom's unless the density has a maximum there."], "structure": {"cell": {"a": 3.858, "c": 15.495}, "sites": [["Pd", "1a", 0, 0, 0], ["Pd", "1b", 0, 0, 0.5], ["Pd", "2g", 0, 0, 0.248], ["Pd", "4i", 0, 0.5, 0.1233], ["Pd", "4i", 0, 0.5, 0.374], ["Cu", "1c", 0.5, 0.5, 0], ["Zn", "1d", 0.5, 0.5, 0.5], ["Zn", "2h", 0.5, 0.5, 0.2491]], "relaxed_in": "r²SCAN", "starting_structure": "a calculated one from the Alexandria database"}, "values": {"mean_charges_e": {"Pd": -0.17, "Cu": 0.32, "Zn": 0.58}, "charges_of_unlike_sites_e": {"Pd1": -0.12, "Pd2": -0.19, "Pd3": -0.19, "Pd4": -0.15, "Pd5": -0.19}, "mean_basin_volumes_Å3": {"Pd": 15.5, "Cu": 11.2, "Zn": 11.1}}, "ground_state": {"method": "r²SCAN", "program": "our DFT code", "energy_above_hull_meV_per_atom": 35, "magnetic_order": "none"}, "run_times": {"this_property": ["Our DFT code, r²SCAN single point with Bader charges (16 atoms, 864 k-points): 38 s on 16 vCPUs (Intel Xeon)."]}}